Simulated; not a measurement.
{"formula": "WMoSe2S2", "space_group": "P-6m2", "property": "point defect", "of": {"defect": "S on Se's site"}, "method": {"name": "DD-RSH-CAM supercell at one k-point, with the atoms held where r²SCAN+rVV10 left them after a search in PBEsol, and corrected for its size", "program": "VASP 6.6.1, with our DFT code for the band gap and the permittivities, and pydefect 0.10.1 for the correction"}, "notes": ["Charges from +2 to −2 were calculated, in a supercell of 54 atoms whose images lie 9.7 Å apart. There, at one mean-value k-point, away from Γ, VASP relaxed 15 defect structures with PBEsol, and then, with r²SCAN+rVV10, the best at each charge that the defect held. A relaxation stops, often at its first step in the second functional, once it is predicted to gain under 4 meV more in the first or 8 meV in the second, and that gain is counted. One that runs out of steps may have up to 50 meV left. The size correction (after Kumagai and Oba) uses a static permittivity of 6.1 to 14.9 by axis.", "An electron that might trap itself beside it wasn't sought. Only the nearest neighbours are listed, so longer bonds may be left out."], "caution": "The crystal's structure or ground state is in some doubt; see the notes after the results.", "values": {"host_band_gap_eV": 1.31, "stable_charges": [0], "transition_levels": []}, "structure": {"cell": {"a": 3.232, "c": 12.814}, "sites": [["W", "1a", 0, 0, 0], ["Mo", "1d", "1/3", "2/3", 0.5], ["Se", "2g", 0, 0, 0.3687], ["S", "2h", "1/3", "2/3", 0.1204]], "relaxed_in": "r²SCAN+rVV10", "starting_structure": "a calculated one from the Alexandria database"}, "ground_state": {"method": "r²SCAN+rVV10", "program": "our DFT code", "energy_above_hull_meV_per_atom": 13, "magnetic_order": "none"}, "notes_on_the_results": {"notes": ["VASP then ran DD-RSH-CAM on one of the defect's structures and on the perfect cell, with the atoms held. Those are the states that were stable in r²SCAN or might become so, and the hybrid hasn't tested any other charge. The valence-band top is the perfect cell's highest level, moved by r²SCAN's step from its k-point to the true top, and the gap of 1.3 eV is DD-RSH-CAM's by our DFT code. These values leave out spin–orbit coupling, which narrows the ground state's gap by 0.04 eV. DD-RSH-CAM's share of exact exchange falls from 100% at short range to 8% at long range, which is the inverse of the crystal's electronic permittivity, and is half way between at 0.4 Å. Where a band edge is made of d levels whose shell isn't full, DD-RSH-CAM's gap can be far too wide: by 1 to 3 eV in the monoxides from MnO to NiO (Liu et al., 2020, J. Phys.: Condens. Matter 32, 015502). In our tests it is 0.7 eV too wide in TiO₂, whose shell is empty, and in LiCoO₂, whose cobalt has no moment, it is 6.5 eV where HSE06 gives 4.2.", "The defect is neutral at every Fermi level, with no level found in the gap. No positive state was found to be stable in the gap. No negative state was found to be stable in the gap.", "Counting from the valence-band top, the study from r²SCAN+rVV10's energies, in HSE06's gap of 1.3 eV, has no level in the gap.", "At a charge of 0, it has 3 Mo at 2.39 Å, where Se had 3 Mo at 2.51 Å.", "The remaining notes are on the crystal's structure and ground state.", "At its size, the gap in r²SCAN+rVV10 is typically 20 to 40% too narrow, by our tests, and can be under half the real one."], "on_the_method": {"known_error": "This sort of defect wasn't checked systematically, but donors' levels deeper than 0.1 eV were 0.4 eV from measured ones on average, and anion vacancies' 0.2 eV."}}, "run_times": {"this_property": ["Our DFT code, r²SCAN DFPT permittivity and Born charges with their ground state (6 atoms, 300 k-points, further k-points of its own for the field's response): 25 s on 16 vCPUs (Intel Xeon).", "Our DFT code, RPA@r²SCAN dielectric matrix at one q-point with its ground state (6 atoms, 9 k-points, 1,041 empty bands, 150 eV screening cutoff): 23 s on 16 vCPUs (Intel Xeon).", "Our DFT code, DD-RSH-CAM single point, 2 runs (6 atoms, 243 k-points): 37 to 69 s each on 16 vCPUs (Intel Xeon).", "Our DFT code, DD-RSH-CAM's screened stand-in single point with band energies (6 atoms, 243 k-points, bands at 2 k-points): 50 s on 16 vCPUs (AMD EPYC).", "Our DFT code, r²SCAN single point, 2 runs (6 atoms): 3 s (98 k-points) and 6 s (432 k-points) on 4 vCPUs (AMD EPYC).", "Our DFT code, r²SCAN single point with band energies, 3 runs (6 atoms): from 6 s (300 k-points, bands at 12 k-points) to 20 s (300 k-points, bands at 124 k-points) on 4 vCPUs, summing to 35 s.", "Our DFT code, HSE06 single point with band energies (6 atoms, 243 k-points, bands at 2 k-points): 54 s on 16 vCPUs (Intel Xeon).", "Our DFT code, HSE06 single point (6 atoms, 243 k-points): 59 s on 16 vCPUs (AMD EPYC).", "Our DFT code, r²SCAN DFPT Γ-point phonons, permittivity and Born charges with their ground state (6 atoms, 300 k-points, further k-points of its own for the field's response): 19 s on 16 vCPUs (AMD EPYC).", "pydefect, finite-size charge corrections, 12 runs: 2 to 3 s each on 4 vCPUs (AMD EPYC), summing to 32 s.", "Its runs, timed or not, include those on the perfect crystal, and the semilocal search for the defect's structures."]}}